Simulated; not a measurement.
{"formula": "Na2PdIrF8", "space_group": "P-1", "property": "band gap", "method": {"name": "HSE06, without phonons or spin–orbit coupling", "program": "The DFT code (and the DFT code for the ground state's spin–orbit coupling)", "known_error": "In our one test on a magnet of a 4d or 5d metal HSE06's gap was about 2 eV wider than the measured one, and in 44 magnetic insulators of 3d metals it missed by 0.7 eV on average."}, "notes": ["The least direct gap is taken within one spin.", "Spin–orbit coupling, which is left out, may change this gap.", "An atomic sphere holds only a third to three quarters of a 4d or 5d ion's spin.", "Coordinates of k are in the reciprocal axes of the conventional cell.", "The remaining notes are on the crystal's structure and ground state.", "The magnetic orders were compared without spin–orbit coupling, which is strong on Ir, and can change which is lowest.", "r²SCAN can choose the wrong magnetic order, or give one to a crystal that really has none."], "caution": "The crystal's structure or ground state is in some doubt; see the notes after the results.", "values": {"band_gap_eV": 2.25, "gap_type": "indirect, but nearly direct", "valence_top_at": "zone-boundary point k = (0.5, 0, 0)", "conduction_bottom_at": "zone-boundary point k = (0, 0.5, 0)", "least_direct_gap_eV": 2.27, "least_direct_gap_at": "zone-boundary point k = (0, 0.5, 0)", "band_gap_with_spin_orbit_eV": null, "sizes_of_the_largest_moments_within_atomic_spheres_μB": {"Ir": 0.53}}, "structure": {"cell": {"a": 4.899, "b": 4.912, "c": 6.998, "alpha": 87.27, "beta": 85.86, "gamma": 86.47}, "sites": [["Na", "2i", 0.4825, 0.4729, 0.7564], ["Pd", "1a", 0, 0, 0], ["Ir", "1b", 0, 0, 0.5], ["F", "2i", 0.1585, 0.1317, 0.7313], ["F", "2i", 0.2561, 0.1646, 0.3178], ["F", "2i", 0.2454, 0.6786, 0.5088], ["F", "2i", 0.2745, 0.6965, 0.0026]], "relaxed_in": "r²SCAN", "starting_structure": "a calculated one from the Alexandria database"}, "ground_state": {"method": "r²SCAN", "program": "The DFT code, and the DFT code for spin–orbit coupling, in r²SCAN's locally collinear form", "energy_above_hull_meV_per_atom": 36, "band_gap_eV": 0.52, "band_gap_with_spin_orbit_eV": 0.54, "magnetic_order": "ferromagnetic", "kind_of_order_is_decided_in_this_method": false}, "notes_on_the_results": {"notes": ["Both edges belong to the minority spin.", "HSE06 with spin–orbit coupling isn't set up here for magnets. The change that the coupling makes in r²SCAN would leave a gap of 2.27 eV, but what it does to this partly filled shell there needn't hold in HSE06.", "The remaining notes are on the crystal's structure and ground state.", "The magnetic order is undecided, since the lowest states are too close to rank with confidence.", "Spin–orbit coupling takes the ground state's largest spin moment from 0.51 to 0.31 μB.", "The two runs' gaps are 0.57 eV with the coupling and 0.55 eV without it, and the gap that is given adds that change to the ground state's own. The spins' common axis was held where it started, and another may be lower in energy.", "With spin–orbit coupling, Ir's spin density can point many ways within each atom, and r²SCAN has no unique form for that. The run with it takes the locally collinear form, which follows the spin's direction at each point. The gap and Ir's spin can depend strongly on that choice, and on the code. The projected form, which is the DFT code's default and takes only the spin along one axis, tends to give narrower gaps, and the multicollinear form wider ones. None is known to be the most accurate."]}, "run_times": {"this_property": ["HSE06 single point with band energies (12 atoms, 48 k-points, bands at 4 k-points, spin-polarised): 22 s on 16 vCPUs (AMD EPYC)."]}}